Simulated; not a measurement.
{"formula": "Nb12VSn3", "space_group": "Pmmm", "property": "orbital make-up of the electronic states", "method": {"name": "r²SCAN, with Löwdin's projections of the states", "program": "our DFT code", "known_error": "In our tests on 61 crystals, our DFT code and VASP agreed within 0.05 eV on a centre and 1 point on a share nine times in ten, but another choice of orbitals often changes a share by 10 to 60% of itself, and typically moves a centre by 0.1 eV, or by 0.3 for an early metal's d and 0.7 for a metal's p."}, "notes": ["Our DFT code projects the states on free atoms' orbitals, made orthogonal by Löwdin's method, and our own script averages over energy, so counts and shares are approximate.", "A shell's centre is the mean energy of the middle 80% of its filled states, over all its element's atoms, and its marks are the means around their 10% and 90% points. Its count includes its share of the bonds, so a formally empty shell has one too.", "Energies are from the Fermi level, and states are counted down to −17 eV. A shell may have gaps between its marks, so its centre is a mean and needn't be a level. Weight in a distant band can pull a mark far out, and the centre too.", "Densities of states are of both spins, and are converged to about 5%, except beside narrow peaks and in dips. Those at the Fermi level are averaged over about 0.1 eV, so beside a steep edge they take in its tail.", "The rest of the states lies in shells that aren't named, such as most elements' outer s, or in no orbital, as between the atoms. Most metals' empty p shells aren't projected on, so their neighbours' counts and shares take in part of that weight.", "These states are calculated without spin–orbit coupling, which would split Sn 5p.", "The remaining notes are on the crystal's structure and ground state.", "r²SCAN can give a metal moments that are too large, or that the real one lacks, and can choose the wrong order."], "structure": {"cell": {"a": 5.261, "b": 5.28, "c": 10.53}, "sites": [["Nb", "2i", 0.2605, 0, 0], ["Nb", "2j", 0.2486, 0, 0.5], ["Nb", "2r", 0, 0.5, 0.1178], ["Nb", "2r", 0, 0.5, 0.3717], ["Nb", "4v", 0.5, 0.258, 0.2421], ["V", "1f", 0.5, 0.5, 0], ["Sn", "1h", 0.5, 0.5, 0.5], ["Sn", "2q", 0, 0, 0.2495]], "relaxed_in": "r²SCAN", "starting_structure": "a calculated one from the Alexandria database"}, "values": {"filled_shells": {"Nb 4d": {"electrons_per_atom": 4.3, "centre_eV": -1.82, "lower_mark_eV": -3.8, "upper_mark_eV": -0.4}, "V 3d": {"electrons_per_atom": 3.7, "centre_eV": -1.29, "lower_mark_eV": -2.7, "upper_mark_eV": -0.3}, "Sn 5s": {"electrons_per_atom": 1.2, "centre_eV": -8.4, "lower_mark_eV": -9.0, "upper_mark_eV": -5.6}, "Sn 5p": {"electrons_per_atom": 2.8, "centre_eV": -3.23, "lower_mark_eV": -4.7, "upper_mark_eV": -1.1}}, "states_at_the_fermi_level_per_eV_per_atom": 0.98, "mean_states_per_eV_per_atom_in_ranges_from_the_fermi_level": {"−1.5 to 0 eV": 1.12, "−0.3 to 0 eV": 1.04, "0 to 0.3 eV": 0.76, "0 to 1.5 eV": 0.64}, "shares_at_the_fermi_level_percent": {"Nb 4d": 82, "V 3d": 5, "Sn 5p": 3, "the rest": 9}, "states_at_the_fermi_level_per_eV_per_atom_of_its_element": {"Nb 4d": 1.08, "V 3d": 0.76, "Sn 5s": 0.026, "Sn 5p": 0.17}}, "ground_state": {"method": "r²SCAN", "program": "our DFT code", "energy_above_hull_meV_per_atom": 0, "magnetic_order": "ferrimagnetic"}, "notes_on_the_results": {"notes": ["Within 1.5 eV of the Fermi level the density of states, per eV and atom and averaged over about 0.1 eV, is highest (1.36) at −0.55 eV. It stays above half of that from −2.73 to +0.18 eV, which reaches beyond those 1.5 eV. Within 1.5 eV of the Fermi level it is lowest (0.52) at +0.55 eV."]}, "run_times": {"this_property": ["Our DFT code, r²SCAN single point with density of states (16 atoms, 196 k-points, 1,183-point k-mesh for the density of states, spin-polarised): 2.6 min on 16 vCPUs (AMD EPYC)."]}}